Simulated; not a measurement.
{"formula": "BaCa2LaPt", "space_group": "P4/mmm", "property": "Bader charges", "method": {"name": "r²SCAN, with Bader's analysis of the density", "program": "our DFT code", "known_error": "In our tests on over 100 crystals, our DFT code's and VASP's mean charges of an element differed by 0.01 e in the median, and by about 0.3 e at most, in perchlorates, where our DFT code's match a calculation with all the electrons."}, "notes": ["A Bader charge is not an oxidation state: in a salt it's usually smaller, and in an alloy it also counts how the atoms share the space.", "Our own script averages the atoms' charges, and gives any maximum of the density on a bond between two like atoms of a non-metal or metalloid to those atoms.", "Electrons between the atoms, as in an electride, count as an atom's unless the density has a maximum there.", "The values leave out spin–orbit coupling."], "values": {"mean_charges_e": {"Ba": 0.59, "Ca": 1.15, "La": 0.12, "Pt": -3.01}, "mean_basin_volumes_Å3": {"Ba": 44.2, "Ca": 21.1, "La": 50.2, "Pt": 58.2}}, "structure": {"cell": {"a": 5.882, "c": 5.633}, "sites": [["Ba", "1a", 0, 0, 0], ["Ca", "2e", 0, 0.5, 0.5], ["La", "1c", 0.5, 0.5, 0], ["Pt", "1d", 0.5, 0.5, 0.5]], "relaxed_in": "r²SCAN", "starting_structure": "a calculated one from the Alexandria database"}, "ground_state": {"method": "r²SCAN", "program": "our DFT code", "energy_above_hull_meV_per_atom": 34, "magnetic_order": "none"}, "run_times": {"this_property": ["Our DFT code, r²SCAN single point with Bader charges (5 atoms, 432 k-points): 18 s on 4 vCPUs (AMD EPYC)."]}}